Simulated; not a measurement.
{"series": "H beside P on the Si site of Si in a stack of HfO₂/SiO₂ on Si(001), by its depth at interface 1, the upper (001) face of Si under SiO₂", "what_changes": "its depth, and with it the local bonds and strain, which differ from site to site", "about": "These values are gathered from the members' own records, and the series may have further members that aren't given here. A pair of members is compared in the methods that have both. The methods disagree on it if two put it in opposite orders, each by more than any stated margin, and it's otherwise too close to tell if one is within that margin. Signs are counted likewise. A percentage is null where the mean size is within the margin. Agreement between methods doesn't show that they're right.", "quantities": [{"quantity": "the binding energy against the free atoms or radicals, in eV, with the Fermi level at mid-gap in Si", "methods_and_checks": ["Plane-wave PAW DFT, with waves that fade out about a cutoff of 510 eV and end at 561, the one k-point (¼, ¼, ¼) and 0.01 eV of Gaussian smearing. The meta-GGA r²SCAN and the screened hybrid HSE06 each relaxed all the atoms, at a fixed lattice. The learned potential PET-MAD proposed the forms. Each defect is in its lowest held charge, and a group such as OH is whole unless a note says otherwise. A layer's band edges are calculated apart, in the same functional on a k-mesh, and lined up by the potential at its inner atoms. They are the bulk material's, and lack a thin layer's confinement, though a monolayer's are those of the lone sheet. A crystal's have r²SCAN's shift from spin–orbit coupling, which nothing else has, and a glass's lie in the tails of its bands. Against 10 measured activation energies of H₂'s reaction with dangling bonds and of the H's loss, with zero-point terms, HSE06 was 0.35 eV off on average (16% of their size). That missed our marks, but beat predicting no change between like cases. The others' mean misses were: HISS 0.36 eV (17%), r²SCAN 0.39 eV (18%). At the Si and Ge of a channel, its barriers counted from H₂ in the gas were on average 0.33 eV too low (21%), and its energies to free an H atom 0.48 eV too high (18%). Some of the measured barriers count from H₂ dissolved in the oxide, which could move that first error by 0.1 eV (6%) either way. Those are all in Si, SiGe, SiC or SiO₂, and no other material's, passivant's or step's energy was checked. r²SCAN's anharmonic X–H stretches were on average 2.6% from 12 measured ones, some of them on free surfaces. That failed our check, as it did no better between like cases than predicting no change. Against 10 measured levels of dangling bonds at Si and SiC under SiO₂, HSE06 was 0.58 eV off on average (28% of the gap). That failed our check, as it did no better between like cases than predicting no change. On Si its +1/0 levels were on average 0.31 eV too low (28%), and its 0/−1 levels 0.13 eV too high (12%). On SiC those of a C adatom over a second-layer C, which may not be the measured centre, were 2.01 eV too high (62%). Against 46 measured levels of main-group defects in bulk crystals, placed in the middle of such stacks' channels, HSE06 gave a value for 43, and was 0.13 eV off on average (7% of the gap). That missed our marks, but beat predicting no change between like cases. Against 24 measured levels of transition metals placed likewise, HSE06 was 0.18 eV off on average (13% of the gap). That passed our check. Against 9 measured levels in insulators, which are less surely assigned, HSE06 gave a value for 7, and was 0.54 eV off on average (8% of the insulator's calculated gap), mostly too low. That missed our marks, but beat predicting no change between like cases. Against 36 measured valence offsets at insulators, HSE06 was 0.73 eV off on average (36% of their size), mostly too low. That missed our marks, but beat predicting no change between like cases. HSE06's isotropic hyperfine couplings were a median of 22% from 9 measured ones. That missed our marks, but beat predicting no change between like cases. For HfO₂/SiO₂ on Si(001), the HSE06 barrier for holes from Si into amorphous SiO₂, as a mean over its interfaces, is 0.61 eV (14%) under the median of 4 laboratories' measurements. For HfO₂/SiO₂ on Si(001), the HSE06 barrier for holes from amorphous HfO₂ into amorphous SiO₂, as a mean over its interfaces, is 0.54 eV (53%) under the median of 2 laboratories' measurements. For HfO₂/SiO₂ on Si(001), the HSE06 barrier for electrons from the valence edge of Si into amorphous SiO₂, as a mean over its interfaces, is 0.63 eV (15%) under the median of 2 laboratories' measurements. "], "members": [{"member": "at a depth of 2.1 Å (Si95, which was bonded to two O and two Si)", "note": "At mid-gap HSE06 has the charge +1 when bare, and 0 with the passivant. Bare: In HSE06 these atoms have left their sites in the clean stack, by up to 2.0 Å: in charge +1, 0 and −1, P290 and Si84. The energies and levels of such a charge include that rearrangement. With the passivant: In HSE06 these atoms have left their sites in the clean stack, by up to 2.1 Å: in charge +2, +1 and 0, P290 and Si84. The energies and levels of such a charge include that rearrangement.", "HSE06": 2.93, "HISS": 3.06, "r²SCAN": 3.02}, {"member": "at a depth of 3.1 Å (Si77, which was bonded to four Si)", "note": "At mid-gap HSE06 has the charge +1 when bare, and 0 with the passivant. In HSE06's charge +2 and 0 the passivant isn't bonded to P290, as it is in the rest. A level between the two sorts moves the passivant, which may have a barrier.", "HSE06": 1.36, "HISS": 1.29, "r²SCAN": 1.51}, {"member": "at a depth of 7.2 Å (Si52, which was bonded to four Si)", "note": "At mid-gap HSE06 has the charge +1 when bare, and 0 with the passivant. In HSE06's charge +2 and 0 the passivant isn't bonded to P290, as it is in the rest. A level between the two sorts moves the passivant, which may have a barrier.", "HSE06": 1.07, "HISS": 0.89, "r²SCAN": 1.18}], "agreement": {"margin": 0.05, "all methods": {"on_each_member's_sign": {"agree": 3, "disagree": 0}, "on_each_pair's_order": {"agree": 3, "disagree": 0}}, "HISS against HSE06": {"on_each_member's_sign": {"agree": 3, "disagree": 0}, "on_each_pair's_order": {"agree": 3, "disagree": 0}, "mean_difference": -0.04, "mean_absolute_difference_as_percent_of_the_mean_size": 7.1, "mean_absolute_difference_in_changes_between_members_as_percent_of_their_mean_size": 16.7}, "r²SCAN against HSE06": {"on_each_member's_sign": {"agree": 3, "disagree": 0}, "on_each_pair's_order": {"agree": 3, "disagree": 0}, "mean_difference": 0.117, "mean_absolute_difference_as_percent_of_the_mean_size": 6.5, "mean_absolute_difference_in_changes_between_members_as_percent_of_their_mean_size": 3.2}}}, {"quantity": "the energy that passivation takes up, in eV, with atoms exchanged with their elements and the Fermi level at mid-gap in Si", "methods_and_checks": ["Plane-wave PAW DFT, with waves that fade out about a cutoff of 510 eV and end at 561, the one k-point (¼, ¼, ¼) and 0.01 eV of Gaussian smearing. The meta-GGA r²SCAN and the screened hybrid HSE06 each relaxed all the atoms, at a fixed lattice. The learned potential PET-MAD proposed the forms. Each defect is in its lowest held charge, and a group such as OH is whole unless a note says otherwise. A layer's band edges are calculated apart, in the same functional on a k-mesh, and lined up by the potential at its inner atoms. They are the bulk material's, and lack a thin layer's confinement, though a monolayer's are those of the lone sheet. A crystal's have r²SCAN's shift from spin–orbit coupling, which nothing else has, and a glass's lie in the tails of its bands. Against 10 measured activation energies of H₂'s reaction with dangling bonds and of the H's loss, with zero-point terms, HSE06 was 0.35 eV off on average (16% of their size). That missed our marks, but beat predicting no change between like cases. The others' mean misses were: HISS 0.36 eV (17%), r²SCAN 0.39 eV (18%). At the Si and Ge of a channel, its barriers counted from H₂ in the gas were on average 0.33 eV too low (21%), and its energies to free an H atom 0.48 eV too high (18%). Some of the measured barriers count from H₂ dissolved in the oxide, which could move that first error by 0.1 eV (6%) either way. Those are all in Si, SiGe, SiC or SiO₂, and no other material's, passivant's or step's energy was checked. r²SCAN's anharmonic X–H stretches were on average 2.6% from 12 measured ones, some of them on free surfaces. That failed our check, as it did no better between like cases than predicting no change. Against 10 measured levels of dangling bonds at Si and SiC under SiO₂, HSE06 was 0.58 eV off on average (28% of the gap). That failed our check, as it did no better between like cases than predicting no change. On Si its +1/0 levels were on average 0.31 eV too low (28%), and its 0/−1 levels 0.13 eV too high (12%). On SiC those of a C adatom over a second-layer C, which may not be the measured centre, were 2.01 eV too high (62%). Against 46 measured levels of main-group defects in bulk crystals, placed in the middle of such stacks' channels, HSE06 gave a value for 43, and was 0.13 eV off on average (7% of the gap). That missed our marks, but beat predicting no change between like cases. Against 24 measured levels of transition metals placed likewise, HSE06 was 0.18 eV off on average (13% of the gap). That passed our check. Against 9 measured levels in insulators, which are less surely assigned, HSE06 gave a value for 7, and was 0.54 eV off on average (8% of the insulator's calculated gap), mostly too low. That missed our marks, but beat predicting no change between like cases. Against 36 measured valence offsets at insulators, HSE06 was 0.73 eV off on average (36% of their size), mostly too low. That missed our marks, but beat predicting no change between like cases. HSE06's isotropic hyperfine couplings were a median of 22% from 9 measured ones. That missed our marks, but beat predicting no change between like cases. For HfO₂/SiO₂ on Si(001), the HSE06 barrier for holes from Si into amorphous SiO₂, as a mean over its interfaces, is 0.61 eV (14%) under the median of 4 laboratories' measurements. For HfO₂/SiO₂ on Si(001), the HSE06 barrier for holes from amorphous HfO₂ into amorphous SiO₂, as a mean over its interfaces, is 0.54 eV (53%) under the median of 2 laboratories' measurements. For HfO₂/SiO₂ on Si(001), the HSE06 barrier for electrons from the valence edge of Si into amorphous SiO₂, as a mean over its interfaces, is 0.63 eV (15%) under the median of 2 laboratories' measurements. "], "members": [{"member": "at a depth of 2.1 Å (Si95, which was bonded to two O and two Si)", "note": "At mid-gap HSE06 has the charge +1 when bare, and 0 with the passivant. Bare: In HSE06 these atoms have left their sites in the clean stack, by up to 2.0 Å: in charge +1, 0 and −1, P290 and Si84. The energies and levels of such a charge include that rearrangement. With the passivant: In HSE06 these atoms have left their sites in the clean stack, by up to 2.1 Å: in charge +2, +1 and 0, P290 and Si84. The energies and levels of such a charge include that rearrangement.", "HSE06": -0.67, "HISS": -0.8, "r²SCAN": -0.68}, {"member": "at a depth of 3.1 Å (Si77, which was bonded to four Si)", "note": "At mid-gap HSE06 has the charge +1 when bare, and 0 with the passivant. In HSE06's charge +2 and 0 the passivant isn't bonded to P290, as it is in the rest. A level between the two sorts moves the passivant, which may have a barrier.", "HSE06": 0.91, "HISS": 0.97, "r²SCAN": 0.83}, {"member": "at a depth of 7.2 Å (Si52, which was bonded to four Si)", "note": "At mid-gap HSE06 has the charge +1 when bare, and 0 with the passivant. In HSE06's charge +2 and 0 the passivant isn't bonded to P290, as it is in the rest. A level between the two sorts moves the passivant, which may have a barrier.", "HSE06": 1.2, "HISS": 1.37, "r²SCAN": 1.15}], "agreement": {"margin": 0.05, "all methods": {"on_each_member's_sign": {"agree": 3, "disagree": 0}, "on_each_pair's_order": {"agree": 3, "disagree": 0}}, "HISS against HSE06": {"on_each_member's_sign": {"agree": 3, "disagree": 0}, "on_each_pair's_order": {"agree": 3, "disagree": 0}, "mean_difference": 0.0333, "mean_absolute_difference_as_percent_of_the_mean_size": 12.9, "mean_absolute_difference_in_changes_between_members_as_percent_of_their_mean_size": 16.0}, "r²SCAN against HSE06": {"on_each_member's_sign": {"agree": 3, "disagree": 0}, "on_each_pair's_order": {"agree": 3, "disagree": 0}, "mean_difference": -0.0467, "mean_absolute_difference_as_percent_of_the_mean_size": 5.0, "mean_absolute_difference_in_changes_between_members_as_percent_of_their_mean_size": 3.7}}}, {"quantity": "the level +2/+1 with the passivant, in eV over the valence edge of Si", "methods_and_checks": ["Plane-wave PAW DFT, with waves that fade out about a cutoff of 510 eV and end at 561, the one k-point (¼, ¼, ¼) and 0.01 eV of Gaussian smearing. The meta-GGA r²SCAN and the screened hybrid HSE06 each relaxed all the atoms, at a fixed lattice. The learned potential PET-MAD proposed the forms. Each defect is in its lowest held charge, and a group such as OH is whole unless a note says otherwise. A layer's band edges are calculated apart, in the same functional on a k-mesh, and lined up by the potential at its inner atoms. They are the bulk material's, and lack a thin layer's confinement, though a monolayer's are those of the lone sheet. A crystal's have r²SCAN's shift from spin–orbit coupling, which nothing else has, and a glass's lie in the tails of its bands. Against 10 measured activation energies of H₂'s reaction with dangling bonds and of the H's loss, with zero-point terms, HSE06 was 0.35 eV off on average (16% of their size). That missed our marks, but beat predicting no change between like cases. The others' mean misses were: HISS 0.36 eV (17%), r²SCAN 0.39 eV (18%). At the Si and Ge of a channel, its barriers counted from H₂ in the gas were on average 0.33 eV too low (21%), and its energies to free an H atom 0.48 eV too high (18%). Some of the measured barriers count from H₂ dissolved in the oxide, which could move that first error by 0.1 eV (6%) either way. Those are all in Si, SiGe, SiC or SiO₂, and no other material's, passivant's or step's energy was checked. r²SCAN's anharmonic X–H stretches were on average 2.6% from 12 measured ones, some of them on free surfaces. That failed our check, as it did no better between like cases than predicting no change. Against 10 measured levels of dangling bonds at Si and SiC under SiO₂, HSE06 was 0.58 eV off on average (28% of the gap). That failed our check, as it did no better between like cases than predicting no change. On Si its +1/0 levels were on average 0.31 eV too low (28%), and its 0/−1 levels 0.13 eV too high (12%). On SiC those of a C adatom over a second-layer C, which may not be the measured centre, were 2.01 eV too high (62%). Against 46 measured levels of main-group defects in bulk crystals, placed in the middle of such stacks' channels, HSE06 gave a value for 43, and was 0.13 eV off on average (7% of the gap). That missed our marks, but beat predicting no change between like cases. Against 24 measured levels of transition metals placed likewise, HSE06 was 0.18 eV off on average (13% of the gap). That passed our check. Against 9 measured levels in insulators, which are less surely assigned, HSE06 gave a value for 7, and was 0.54 eV off on average (8% of the insulator's calculated gap), mostly too low. That missed our marks, but beat predicting no change between like cases. Against 36 measured valence offsets at insulators, HSE06 was 0.73 eV off on average (36% of their size), mostly too low. That missed our marks, but beat predicting no change between like cases. HSE06's isotropic hyperfine couplings were a median of 22% from 9 measured ones. That missed our marks, but beat predicting no change between like cases. For HfO₂/SiO₂ on Si(001), the HSE06 barrier for holes from Si into amorphous SiO₂, as a mean over its interfaces, is 0.61 eV (14%) under the median of 4 laboratories' measurements. For HfO₂/SiO₂ on Si(001), the HSE06 barrier for holes from amorphous HfO₂ into amorphous SiO₂, as a mean over its interfaces, is 0.54 eV (53%) under the median of 2 laboratories' measurements. For HfO₂/SiO₂ on Si(001), the HSE06 barrier for electrons from the valence edge of Si into amorphous SiO₂, as a mean over its interfaces, is 0.63 eV (15%) under the median of 2 laboratories' measurements. "], "members": [{"member": "at a depth of 2.1 Å (Si95, which was bonded to two O and two Si)", "note": "In HSE06 these two charges are never the lowest together. Bare: In HSE06 these atoms have left their sites in the clean stack, by up to 2.0 Å: in charge +1, 0 and −1, P290 and Si84. The energies and levels of such a charge include that rearrangement. With the passivant: In HSE06 these atoms have left their sites in the clean stack, by up to 2.1 Å: in charge +2, +1 and 0, P290 and Si84. The energies and levels of such a charge include that rearrangement.", "r²SCAN": 1.03}, {"member": "at a depth of 3.1 Å (Si77, which was bonded to four Si)", "note": "In HSE06 these two charges are never the lowest together. In HSE06's charge +2 and 0 the passivant isn't bonded to P290, as it is in the rest. A level between the two sorts moves the passivant, which may have a barrier.", "HSE06": 0.23, "HISS": 0.38, "TASK": -0.07, "r²SCAN": -0.03}, {"member": "at a depth of 7.2 Å (Si52, which was bonded to four Si)", "note": "In HSE06 these two charges are never the lowest together. In HSE06's charge +2 and 0 the passivant isn't bonded to P290, as it is in the rest. A level between the two sorts moves the passivant, which may have a barrier.", "HSE06": 0.42, "HISS": 0.6, "TASK": 0.14, "r²SCAN": 0.16}]}, {"quantity": "the level +2/0 with the passivant, in eV over the valence edge of Si", "methods_and_checks": ["Plane-wave PAW DFT, with waves that fade out about a cutoff of 510 eV and end at 561, the one k-point (¼, ¼, ¼) and 0.01 eV of Gaussian smearing. The meta-GGA r²SCAN and the screened hybrid HSE06 each relaxed all the atoms, at a fixed lattice. The learned potential PET-MAD proposed the forms. Each defect is in its lowest held charge, and a group such as OH is whole unless a note says otherwise. A layer's band edges are calculated apart, in the same functional on a k-mesh, and lined up by the potential at its inner atoms. They are the bulk material's, and lack a thin layer's confinement, though a monolayer's are those of the lone sheet. A crystal's have r²SCAN's shift from spin–orbit coupling, which nothing else has, and a glass's lie in the tails of its bands. Against 10 measured activation energies of H₂'s reaction with dangling bonds and of the H's loss, with zero-point terms, HSE06 was 0.35 eV off on average (16% of their size). That missed our marks, but beat predicting no change between like cases. The others' mean misses were: HISS 0.36 eV (17%), r²SCAN 0.39 eV (18%). At the Si and Ge of a channel, its barriers counted from H₂ in the gas were on average 0.33 eV too low (21%), and its energies to free an H atom 0.48 eV too high (18%). Some of the measured barriers count from H₂ dissolved in the oxide, which could move that first error by 0.1 eV (6%) either way. Those are all in Si, SiGe, SiC or SiO₂, and no other material's, passivant's or step's energy was checked. r²SCAN's anharmonic X–H stretches were on average 2.6% from 12 measured ones, some of them on free surfaces. That failed our check, as it did no better between like cases than predicting no change. Against 10 measured levels of dangling bonds at Si and SiC under SiO₂, HSE06 was 0.58 eV off on average (28% of the gap). That failed our check, as it did no better between like cases than predicting no change. On Si its +1/0 levels were on average 0.31 eV too low (28%), and its 0/−1 levels 0.13 eV too high (12%). On SiC those of a C adatom over a second-layer C, which may not be the measured centre, were 2.01 eV too high (62%). Against 46 measured levels of main-group defects in bulk crystals, placed in the middle of such stacks' channels, HSE06 gave a value for 43, and was 0.13 eV off on average (7% of the gap). That missed our marks, but beat predicting no change between like cases. Against 24 measured levels of transition metals placed likewise, HSE06 was 0.18 eV off on average (13% of the gap). That passed our check. Against 9 measured levels in insulators, which are less surely assigned, HSE06 gave a value for 7, and was 0.54 eV off on average (8% of the insulator's calculated gap), mostly too low. That missed our marks, but beat predicting no change between like cases. Against 36 measured valence offsets at insulators, HSE06 was 0.73 eV off on average (36% of their size), mostly too low. That missed our marks, but beat predicting no change between like cases. HSE06's isotropic hyperfine couplings were a median of 22% from 9 measured ones. That missed our marks, but beat predicting no change between like cases. For HfO₂/SiO₂ on Si(001), the HSE06 barrier for holes from Si into amorphous SiO₂, as a mean over its interfaces, is 0.61 eV (14%) under the median of 4 laboratories' measurements. For HfO₂/SiO₂ on Si(001), the HSE06 barrier for holes from amorphous HfO₂ into amorphous SiO₂, as a mean over its interfaces, is 0.54 eV (53%) under the median of 2 laboratories' measurements. For HfO₂/SiO₂ on Si(001), the HSE06 barrier for electrons from the valence edge of Si into amorphous SiO₂, as a mean over its interfaces, is 0.63 eV (15%) under the median of 2 laboratories' measurements. "], "members": [{"member": "at a depth of 2.1 Å (Si95, which was bonded to two O and two Si)", "note": "Bare: In HSE06 these atoms have left their sites in the clean stack, by up to 2.0 Å: in charge +1, 0 and −1, P290 and Si84. The energies and levels of such a charge include that rearrangement. With the passivant: In HSE06 these atoms have left their sites in the clean stack, by up to 2.1 Å: in charge +2, +1 and 0, P290 and Si84. The energies and levels of such a charge include that rearrangement.", "HSE06": -0.14, "HISS": -0.01, "TASK": -0.44, "r²SCAN": -0.36}, {"member": "at a depth of 3.1 Å (Si77, which was bonded to four Si)", "note": "In HSE06's charge +2 and 0 the passivant isn't bonded to P290, as it is in the rest. A level between the two sorts moves the passivant, which may have a barrier.", "HSE06": 0.15, "HISS": 0.3, "TASK": -0.11, "r²SCAN": -0.06}, {"member": "at a depth of 7.2 Å (Si52, which was bonded to four Si)", "note": "In HSE06's charge +2 and 0 the passivant isn't bonded to P290, as it is in the rest. A level between the two sorts moves the passivant, which may have a barrier.", "HSE06": 0.3, "HISS": 0.51, "TASK": 0.09, "r²SCAN": 0.11}], "agreement": {"margin": 0.05, "HISS against HSE06": {"on_each_member's_sign": {"agree": 2, "disagree": 0, "too_close_to_tell": 1}, "on_each_pair's_order": {"agree": 3, "disagree": 0}, "mean_difference": 0.163, "mean_absolute_difference_as_percent_of_the_mean_size": 83.1, "mean_absolute_difference_in_changes_between_members_as_percent_of_their_mean_size": 18.2}, "TASK against HSE06": {"on_each_member's_sign": {"agree": 2, "disagree": 1}, "on_each_pair's_order": {"agree": 3, "disagree": 0}, "mean_difference": -0.257, "mean_absolute_difference_as_percent_of_the_mean_size": 130.5, "mean_absolute_difference_in_changes_between_members_as_percent_of_their_mean_size": 20.5}, "r²SCAN against HSE06": {"on_each_member's_sign": {"agree": 2, "disagree": 1}, "on_each_pair's_order": {"agree": 3, "disagree": 0}, "mean_difference": -0.207, "mean_absolute_difference_as_percent_of_the_mean_size": 105.1, "mean_absolute_difference_in_changes_between_members_as_percent_of_their_mean_size": 6.8}}}, {"quantity": "the level +1/0 with the passivant, in eV over the valence edge of Si", "methods_and_checks": ["Plane-wave PAW DFT, with waves that fade out about a cutoff of 510 eV and end at 561, the one k-point (¼, ¼, ¼) and 0.01 eV of Gaussian smearing. The meta-GGA r²SCAN and the screened hybrid HSE06 each relaxed all the atoms, at a fixed lattice. The learned potential PET-MAD proposed the forms. Each defect is in its lowest held charge, and a group such as OH is whole unless a note says otherwise. A layer's band edges are calculated apart, in the same functional on a k-mesh, and lined up by the potential at its inner atoms. They are the bulk material's, and lack a thin layer's confinement, though a monolayer's are those of the lone sheet. A crystal's have r²SCAN's shift from spin–orbit coupling, which nothing else has, and a glass's lie in the tails of its bands. Against 10 measured activation energies of H₂'s reaction with dangling bonds and of the H's loss, with zero-point terms, HSE06 was 0.35 eV off on average (16% of their size). That missed our marks, but beat predicting no change between like cases. The others' mean misses were: HISS 0.36 eV (17%), r²SCAN 0.39 eV (18%). At the Si and Ge of a channel, its barriers counted from H₂ in the gas were on average 0.33 eV too low (21%), and its energies to free an H atom 0.48 eV too high (18%). Some of the measured barriers count from H₂ dissolved in the oxide, which could move that first error by 0.1 eV (6%) either way. Those are all in Si, SiGe, SiC or SiO₂, and no other material's, passivant's or step's energy was checked. r²SCAN's anharmonic X–H stretches were on average 2.6% from 12 measured ones, some of them on free surfaces. That failed our check, as it did no better between like cases than predicting no change. Against 10 measured levels of dangling bonds at Si and SiC under SiO₂, HSE06 was 0.58 eV off on average (28% of the gap). That failed our check, as it did no better between like cases than predicting no change. On Si its +1/0 levels were on average 0.31 eV too low (28%), and its 0/−1 levels 0.13 eV too high (12%). On SiC those of a C adatom over a second-layer C, which may not be the measured centre, were 2.01 eV too high (62%). Against 46 measured levels of main-group defects in bulk crystals, placed in the middle of such stacks' channels, HSE06 gave a value for 43, and was 0.13 eV off on average (7% of the gap). That missed our marks, but beat predicting no change between like cases. Against 24 measured levels of transition metals placed likewise, HSE06 was 0.18 eV off on average (13% of the gap). That passed our check. Against 9 measured levels in insulators, which are less surely assigned, HSE06 gave a value for 7, and was 0.54 eV off on average (8% of the insulator's calculated gap), mostly too low. That missed our marks, but beat predicting no change between like cases. Against 36 measured valence offsets at insulators, HSE06 was 0.73 eV off on average (36% of their size), mostly too low. That missed our marks, but beat predicting no change between like cases. HSE06's isotropic hyperfine couplings were a median of 22% from 9 measured ones. That missed our marks, but beat predicting no change between like cases. For HfO₂/SiO₂ on Si(001), the HSE06 barrier for holes from Si into amorphous SiO₂, as a mean over its interfaces, is 0.61 eV (14%) under the median of 4 laboratories' measurements. For HfO₂/SiO₂ on Si(001), the HSE06 barrier for holes from amorphous HfO₂ into amorphous SiO₂, as a mean over its interfaces, is 0.54 eV (53%) under the median of 2 laboratories' measurements. For HfO₂/SiO₂ on Si(001), the HSE06 barrier for electrons from the valence edge of Si into amorphous SiO₂, as a mean over its interfaces, is 0.63 eV (15%) under the median of 2 laboratories' measurements. "], "members": [{"member": "at a depth of 2.1 Å (Si95, which was bonded to two O and two Si)", "note": "In HSE06 these two charges are never the lowest together. Bare: In HSE06 these atoms have left their sites in the clean stack, by up to 2.0 Å: in charge +1, 0 and −1, P290 and Si84. The energies and levels of such a charge include that rearrangement. With the passivant: In HSE06 these atoms have left their sites in the clean stack, by up to 2.1 Å: in charge +2, +1 and 0, P290 and Si84. The energies and levels of such a charge include that rearrangement.", "HSE06": -1.5, "HISS": -1.49, "TASK": -2.16, "r²SCAN": -1.76}, {"member": "at a depth of 3.1 Å (Si77, which was bonded to four Si)", "note": "In HSE06 these two charges are never the lowest together. In HSE06's charge +2 and 0 the passivant isn't bonded to P290, as it is in the rest. A level between the two sorts moves the passivant, which may have a barrier.", "HSE06": 0.06, "HISS": 0.22, "TASK": -0.15, "r²SCAN": -0.09}, {"member": "at a depth of 7.2 Å (Si52, which was bonded to four Si)", "note": "In HSE06 these two charges are never the lowest together. In HSE06's charge +2 and 0 the passivant isn't bonded to P290, as it is in the rest. A level between the two sorts moves the passivant, which may have a barrier.", "HSE06": 0.18, "HISS": 0.42, "TASK": 0.05, "r²SCAN": 0.06}], "agreement": {"margin": 0.05, "HISS against HSE06": {"on_each_member's_sign": {"agree": 3, "disagree": 0}, "on_each_pair's_order": {"agree": 3, "disagree": 0}, "mean_difference": 0.137, "mean_absolute_difference_as_percent_of_the_mean_size": 23.6, "mean_absolute_difference_in_changes_between_members_as_percent_of_their_mean_size": 13.7}, "TASK against HSE06": {"on_each_member's_sign": {"agree": 1, "disagree": 1, "too_close_to_tell": 1}, "on_each_pair's_order": {"agree": 3, "disagree": 0}, "mean_difference": -0.333, "mean_absolute_difference_as_percent_of_the_mean_size": 57.5, "mean_absolute_difference_in_changes_between_members_as_percent_of_their_mean_size": 31.5}, "r²SCAN against HSE06": {"on_each_member's_sign": {"agree": 2, "disagree": 1}, "on_each_pair's_order": {"agree": 3, "disagree": 0}, "mean_difference": -0.177, "mean_absolute_difference_as_percent_of_the_mean_size": 30.5, "mean_absolute_difference_in_changes_between_members_as_percent_of_their_mean_size": 8.3}}}]}